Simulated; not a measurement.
{"fragment": "Nb(CH3O)3", "formula": "NbC3H9O3", "face": "NbSi₂(10-12)", "about": "Part of a network of reactions for the thermal atomic layer deposition of NbSi2 on itself. The slab was cut from the crystal at rev-vdW-DF2's lattice (a = 4.810, c = 6.607 Å), and is 7.6 Å thick, with its lowest 52% of atoms held and Si outermost. In rev-vdW-DF2 it had the lowest surface energy, by only 1 to 3%, of 24 endings of 6 low-index faces that aren't polar, each in its smallest cell, at chemical potentials midway between those of the film's equilibria with its two neighbouring solids. In rev-vdW-DF2's tests of this slab with Cl, CO and an adatom, a finer k-mesh than the energies' moved an energy of adsorption by up to 0.006 eV (0.5%), a wider cell (where the site was the same) by 0.01 eV (1.0%), and more held layers by 0.03 eV (2.5%), where the percentages are of those energies' mean size.", "method": "Plane-wave PAW DFT. rev-vdW-DF2 made the structures and vibrations, from starts that learned potentials proposed, and r²SCAN+rVV10, optB88-vdW and RPBE are single points on those structures. optB88-vdW is close kin to rev-vdW-DF2, so their agreement shows little, and RPBE has no dispersion, so it binds large fragments too weakly. A star marks what is adsorbed. Each fragment is alone in its cell on a clean face, where a film that grows is crowded and rough. Energies are electronic, with no zero-point energy unless they say so. The slab is Nb27Si60, with its lowest 45 atoms held, in a cell of 1.53 nm² by 25 Å, with a dipole correction. Its k-mesh is 2×2 shifted for structures and 3×3 shifted for energies, which are extrapolated from a Gaussian smearing of 0.2 eV. Each energy had a search for lower electronic states. rev-vdW-DF2's also tested for a magnet, and the other methods have spin only where it found one. Free molecules and solids were relaxed in rev-vdW-DF2 too, in cells and meshes of their own, and each method has one cutoff for them and the slab. Atoms count as bonded within 1.22 times the sum of their covalent radii plus 0.1 Å, and hollows of different stacking aren't told apart. Wavenumbers are with the slab held still, so by the reduced mass the stretch of a bond to one of its atoms is too low, by up to about half where that atom is much the lighter.", "search": "The learned potential PET-MAD relaxed 112 starts, which were made by docking it at random sites. It then tried 96 changes to the lowest. Another learned potential relaxed 144 more starts. DFT relaxed 5 of the proposed structures.", "known_errors": ["Against 9 binding energies of H, O and small molecules on Ru, Rh and Ir, derived from measurements, the mean absolute error was 0.33 eV (29% of the mean size) in rev-vdW-DF2, 0.49 (43%) in r²SCAN+rVV10, 0.33 (29%) in optB88-vdW and 0.29 (25%) in RPBE. In rev-vdW-DF2, all of them were too strong. RPBE's error is mostly that of NH₃ and two alkanes, which it binds too weakly or not at all. In rev-vdW-DF2, 7 differences between them of over 0.2 eV (0.61 on average) were 25% off, and 100% had the right sign. So rev-vdW-DF2 missed our pass mark (0.2 eV and 25%, with differences under 50% off and 85% right in sign). Trends between faces are barely tested. No measured case had a halogen, a precursor or a large ligand, or was on Mo or a compound.", "In all 26 whole reactions that were checked against tabulated enthalpies (of metal halides, carbonyls and RuO₄), all four methods put the way from the gaseous precursor to the film too far uphill, by a mean 1.6 to 1.9 eV a molecule (47% to 57% of the mean size). Their spread doesn't show this error, and how it's shared among the steps is unknown.", "A random 75 early fragments were searched again, about three times as hard and from another seed. In rev-vdW-DF2 that found a state over 0.1 eV lower (3% of a mean formation energy) in 6 of them, by at most 0.8 eV. The larger ones among them had had about 50 to 65 starts on PET-MAD, where later ones have 112."], "first_starts_that_became_something_else_on_PET-MAD": {"Nb(CH3O)2* + CH3O*": 3}, "formation_energy_eV": {"reaction": "Nb(solid) + 3 CH4(g) + 3 H2O(g) → Nb(CH3O)3* + 4.5 H2(g)", "rev-vdW-DF2": -0.36, "r²SCAN+rVV10": -0.32, "optB88-vdW": -0.63, "RPBE": 1.52, "range": "2.15 eV, 304% of their mean size (0.31 eV without RPBE)", "signs": "differ, but only by RPBE's"}, "in_rev-vdW-DF2": {"bonded": "Nb to 2 Nb and 5 Si; O to 1 Nb; O to 1 Si", "bonds_to_the_slab_Å": {"Nb1–Si(s)": [2.59, 2.63, 2.81, 2.94, 3.14], "Nb1–Nb(s)": [3.0, 3.39], "O6–Nb(s)": [2.17], "O16–Si(s)": [1.76]}, "own_bonds_Å": {"Nb1–O6": 2.11, "C2–O6": 1.43, "Nb1–O11": 1.9, "C7–O11": 1.41, "Nb1–O16": 2.35, "C12–O16": 1.44}, "bader_charge_e": -0.29, "bader_charges_e": {"Nb1": 1.61, "C2": 0.49, "O6": -1.14, "C7": 0.52, "O11": -1.11, "C12": 0.45, "O16": -1.32}, "work_function_eV": {"clean": 4.98, "with_it": 4.03}, "d_band_centre_of_the_bonded_atoms_when_clean_eV": 0.64, "largest_move_of_a_slab_atom_Å": 0.34, "poses_and_their_eV_above_it_on_the_structures_mesh": [["Nb to 2 Nb and 5 Si; O to 1 Nb; O to 1 Si", 0.0], ["Nb to 2 Nb and 5 Si; O to 1 Si; O to 1 Nb and 1 Si", 0.12], ["Nb to 2 Nb and 4 Si; O to 1 Nb; O to 1 Nb and 1 Si", 0.13], ["Nb to 3 Nb and 3 Si; O to 1 Nb (×2)", 0.29], ["Nb to 2 Nb and 5 Si; O to 1 Si; O to 1 Nb", 0.64]], "structure_Å": "Nb1 0.00 0.00 1.06; C2 -2.50 -1.19 2.64; H3 -1.86 -0.98 3.51; H4 -2.52 -2.28 2.46; H5 -3.52 -0.83 2.83; O6 -2.00 -0.48 1.50; C7 1.37 1.60 3.50; H8 1.90 1.10 4.33; H9 0.62 2.29 3.92; H10 2.10 2.19 2.91; O11 0.75 0.65 2.68; C12 0.93 -2.96 2.36; H13 0.64 -4.01 2.51; H14 1.05 -2.45 3.33; H15 1.88 -2.92 1.80; O16 -0.11 -2.27 1.63; Si(s) 0.03 0.20 -1.56; Nb(s) 0.83 2.76 -0.72; Nb(s) -2.37 -0.75 -0.62; Si(s) 1.84 -1.32 -0.62; Si(s) 2.70 1.16 -0.05; Si(s) -0.60 -2.68 -0.01; Si(s) -1.55 1.81 0.04"}, "run_times": ["a search for a fragment's poses with the learned potential PET-MAD (103 atoms): 770 s on 16 vCPUs (AMD EPYC).", "relaxations with a learned potential, and not DFT (103 atoms): 46 s on one shared H100.", "rev-vdW-DF2 relaxation of a slab, 6 runs (87 to 103 atoms): 33 to 2,038 s each on 16 vCPUs (AMD EPYC, Intel Xeon).", "rev-vdW-DF2 single point on a slab, with a search for lower electronic states, 3 runs (87 to 103 atoms): 16 to 830 s each on 16 vCPUs (AMD EPYC, Intel Xeon).", "r²SCAN+rVV10 single point on a slab, with a search for lower electronic states, 2 runs (87 to 103 atoms): 89 to 583 s each on 16 vCPUs (AMD EPYC, Intel Xeon).", "optB88-vdW single point on a slab, with a search for lower electronic states, 2 runs (87 to 103 atoms): 48 to 169 s each on 16 vCPUs (AMD EPYC, Intel Xeon).", "RPBE single point on a slab, with a search for lower electronic states, 2 runs (87 to 103 atoms): 24 to 142 s each on 16 vCPUs (AMD EPYC, Intel Xeon).", "rev-vdW-DF2 force constants of an adsorbate by finite differences in the DFT code, 3 runs (103 atoms): 426 to 1,767 s each on 16 vCPUs (AMD EPYC, Intel Xeon)."]}